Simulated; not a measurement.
{"formula": "BiIn3Te4", "space_group": "Immm", "property": "band gap", "method": {"name": "HSE06, without phonons or spin–orbit coupling", "program": "dft", "known_error": "In our tests HSE06 closed several narrow gaps, of up to 0.3 eV, and an optical one of 0.75 eV. A zero can also be false where the real crystal has a lower symmetry."}, "notes": ["The calculation keeps the crystal's symmetry, so it could miss a gap that needs orbitals or charges to order, or atoms to pair."], "structure": {"cell": {"a": 6.269, "b": 6.312, "c": 12.525}, "sites": [["Bi", "2a", 0, 0, 0], ["In", "2c", 0.5, 0.5, 0], ["In", "4j", 0.5, 0, 0.2508], ["Te", "2b", 0, 0.5, 0.5], ["Te", "2d", 0.5, 0, 0.5], ["Te", "4i", 0, 0, 0.2506]], "relaxed_in": "r²SCAN+rVV10", "starting_structure": "a calculated one from the Alexandria database"}, "values": {"band_gap_eV": 0.0, "band_gap_with_spin_orbit_eV": null}, "ground_state": {"method": "r²SCAN+rVV10", "program": "dft", "energy_above_hull_meV_per_atom": 66, "band_gap_eV": 0.0, "band_gap_with_spin_orbit_eV": 0.0, "magnetic_order": "none"}, "notes_on_the_results": {"notes": ["HSE06 with spin–orbit coupling wasn't run, since so plain a metal would have no gap with it either.", "The remaining notes are on the crystal's structure and ground state.", "The crystal's structure is within 0.1 Å of space group I4/mmm.", "The crystal's relaxation began in space group Pmn2_1 with 16 atoms in the primitive cell, and ended within 0.03 Å of the higher symmetry of space group Immm."]}, "run_times": {"this_property": ["HSE06 single point with band energies (8 atoms, 75 k-points, bands at 12 k-points): 3.6 min on 16 vCPUs (AMD EPYC)."]}}